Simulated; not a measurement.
{"formula": "Eu4AmO(BO3)3", "space_group": "Cm", "property": "band gap", "method": {"name": "HSE06, without phonons or spin–orbit coupling", "program": "our DFT code", "known_error": "In our tests on three rock-salt chalcogenides of divalent europium, HSE06's gap was 1 to 1.5 eV narrower than the measured one, and we have no test on its other compounds."}, "notes": ["The least direct gap is taken within one spin.", "With divalent europium this gap depends on the code: VASP's is usually about 0.3 eV narrower than our DFT code's.", "With americium this gap may depend on the code: in our one test, of its diiodide, VASP's was 0.4 eV narrower than our DFT code's.", "HSE06 with spin–orbit coupling isn't set up here for magnets.", "Spin–orbit coupling, which is left out, splits a partly filled f shell, and may change this gap markedly.", "Coordinates of k are in the reciprocal axes of the conventional cell.", "The remaining notes are on the crystal's structure and ground state.", "Nearly all the compounds of Am from which the hull is built are copies of like elements' compounds, so a missing competing phase is likelier than usual.", "r²SCAN can make the volume of a compound of divalent Eu 5% too small.", "A partly filled 5f shell has several states in r²SCAN, and a calculation can end in one that is up to 0.1 eV per atom above the lowest, with another gap and another ranking of the magnetic orders. In our tests against measurement, r²SCAN bound trivalent americium too weakly, by about 0.8 eV for each Am atom, and tetravalent by 0.4. So it can make americium divalent where it really isn't.", "The ground state's moments on americium are the spins alone, without the orbital moments that spin–orbit coupling brings. In trivalent americium, the usual kind, the orbital moment cancels the spin, so americium may really have no moment.", "r²SCAN can give a metal moments that are too large, or that the real one lacks, and can choose the wrong order."], "caution": "The crystal's structure or ground state is in some doubt; see the notes after the results.", "values": {"band_gap_eV": 0.42, "gap_type": "indirect", "valence_top_at": "zone-boundary point k = (0.5, 0.5, 0)", "conduction_bottom_at": "zone-boundary point k = (0, 0, 0.5)", "least_direct_gap_eV": 0.47, "least_direct_gap_at": "zone-boundary point k = (0.5, 0.5, −0.5)", "band_gap_with_spin_orbit_eV": null}, "structure": {"cell": {"a": 8.395, "b": 16.546, "c": 3.759, "beta": 101.45}, "sites": [["Eu", "4b", 0, 0.1123, 0], ["Eu", "4b", 0.1072, 0.3231, 0.3204], ["Am", "2a", 0.353, 0, 0.6697], ["B", "2a", 0.7325, 0, 0.3741], ["B", "4b", 0.2972, 0.1977, 0.7492], ["O", "2a", 0.1775, 0, 0.085], ["O", "2a", 0.5654, 0, 0.2883], ["O", "4b", 0.1444, 0.1779, 0.5556], ["O", "4b", 0.3177, 0.4277, 0.4178], ["O", "4b", 0.3168, 0.2685, 0.9455], ["O", "4b", 0.4287, 0.1473, 0.7432]], "relaxed_in": "r²SCAN", "starting_structure": "a guess, made by putting other elements into another crystal's structure, with its cell estimated from like compounds, by learned potentials and a fit to DFT's volumes"}, "ground_state": {"method": "r²SCAN", "program": "our DFT code", "energy_above_hull_meV_per_atom": 2, "band_gap_eV": 0.0, "band_gap_with_spin_orbit_eV": 0.0, "magnetic_order": "ferromagnetic", "kind_of_order_is_decided_in_this_method": false}, "notes_on_the_results": {"notes": ["Both edges belong to the majority spin.", "The remaining notes are on the crystal's structure and ground state.", "The magnetic order is undecided, since the lowest states are too close to rank with confidence.", "The ground state's Fermi level lies less than 0.1 eV below a gap of about 0.4 eV, with 1 hole between them for every 18 atoms. r²SCAN puts europium's filled 4f states too high, which often closes a gap, and then makes its magnetic order unreliable. In that functional the crystal's electrons nearly fill whole bands, so the real one may well be a semiconductor. r²SCAN puts the filled 5f levels of americium too high and the empty ones too low, which can close a gap, and then makes its magnetic order unreliable. Such salts are usually insulators, so the real crystal may well have a gap."]}, "run_times": {"this_property": ["Our DFT code, HSE06 single point with band energies, 3 runs (18 atoms, 64 k-points, spin-polarised): from 32 min to 92 min (both of those: bands at 7 k-points) on 16 vCPUs (Intel Xeon), summing to 3.1 h.", "Our DFT code, PBEsol+U single point, 2 runs (18 atoms, 10 k-points, spin-polarised): 51 to 62 s each on 4 vCPUs (Intel Xeon).", "Our DFT code, PBEsol+U search for the lowest filling of the orbitals (18 atoms, 10 k-points, spin-polarised, light settings): 2.2 min on 4 vCPUs (Intel Xeon).", "Together these used 49 vCPU-hours."]}}